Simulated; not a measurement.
{"formula": "Zn3InAlSe6", "space_group": "R3", "property": "Seebeck coefficient against doping and temperature", "of": {"carriers": "holes"}, "method": {"name": "Boltzmann equation at a constant relaxation time, on HSE06's bands with spin–orbit coupling, as our own script fitted them to its levels and r²SCAN's", "program": "The DFT code and BoltzTraP2 26.3.1", "known_error": "In our only tests with gaps over 1 eV in r²SCAN, on three oxides and TiCoSb, whose gaps reach 2.2 eV, it fell short of all 14 measured coefficients, typically by a third."}, "notes": ["BoltzTraP2 interpolated the bands from 104 k-points that symmetry leaves distinct, and misses further points near the edges by about 1 meV.", "Each mass is that of one parabolic band with as many holes and the same conductivity or Seebeck coefficient.", "The values without an axis are for grains of all orientations side by side.", "While one sign of carrier conducts, the coefficient depends on how the relaxation time changes with energy, and not on its length. The second set of values has scattering in proportion to the density of states, which in doped crystals missed measurements by more, nearly always falling short, and sometimes had the wrong sign.", "Doping only moves the Fermi level in the static crystal's bands, which is crude at 10²¹ per cm³. Phonon drag and polarons are left out, and whether the crystal can be so doped or so heated isn't calculated.", "The remaining notes are on the crystal's structure and ground state.", "The gap in r²SCAN+rVV10 is typically 20 to 30% too narrow, by our tests."], "structure": {"cell": {"a": 6.89, "c": 19.522}, "sites": [["Zn", "9b", 0.0061, 0.3109, 0], ["In", "3a", 0, 0, 0.5004], ["Al", "3a", 0, 0, 0.1647], ["Se", "3a", 0, 0, 0.2904], ["Se", "3a", 0, 0, 0.6331], ["Se", "3a", 0, 0, 0.9451], ["Se", "9b", 0.0075, 0.3601, 0.4586]], "relaxed_in": "r²SCAN+rVV10", "starting_structure": "a calculated one, made by putting other elements into a structure from the Materials Project or the Crystallography Open Database and relaxing it with the learned potential PET-OMat"}, "values": {"net_doping_per_cm3": [1e+18, 1e+19, 1e+20, 1e+21], "seebeck_coefficient_microvolt_per_K": {"300 K": [479, 286, 124, 42], "600 K": [593, 397, 213, 84], "900 K": [663, 466, 275, 120]}, "seebeck_coefficient_with_scattering_by_density_of_states_microvolt_per_K": {"300 K": [403, 213, 67, 9], "600 K": [512, 316, 138, 25], "900 K": [577, 380, 191, 48]}, "seebeck_coefficient_by_axis_microvolt_per_K": {"a": {"300 K": [509, 316, 156, 46], "600 K": [631, 434, 245, 93], "900 K": [694, 496, 302, 133]}, "c": {"300 K": [469, 276, 110, 39], "600 K": [575, 378, 195, 77], "900 K": [644, 447, 257, 109]}}, "conductivity_over_relaxation_time_1e18_per_ohm_m_s": {"300 K": [0.04, 0.39, 3.3, 23], "600 K": [0.031, 0.31, 2.9, 22], "900 K": [0.026, 0.26, 2.5, 20]}, "conductivity_over_relaxation_time_by_axis_1e18_per_ohm_m_s": {"a": {"300 K": [0.015, 0.15, 1.5, 16], "600 K": [0.015, 0.15, 1.6, 15], "900 K": [0.015, 0.15, 1.5, 14]}, "c": {"300 K": [0.09, 0.87, 6.9, 36], "600 K": [0.063, 0.62, 5.5, 35], "900 K": [0.049, 0.48, 4.5, 32]}}, "fermi_level_below_the_valence_band_top_eV": {"300 K": [-0.08, -0.02, 0.07, 0.27], "600 K": [-0.23, -0.11, 0.03, 0.25], "900 K": [-0.4, -0.22, -0.03, 0.22]}, "conductivity_mass_in_electron_masses": {"300 K": [0.71, 0.73, 0.86, 1.2], "600 K": [0.9, 0.91, 0.98, 1.3], "900 K": [1.1, 1.1, 1.1, 1.4]}, "seebeck_mass_in_electron_masses": {"300 K": [0.89, 0.91, 1.0, 1.4], "600 K": [1.1, 1.1, 1.2, 1.5], "900 K": [1.2, 1.2, 1.3, 1.5]}, "highest_power_factor_over_relaxation_time_1e10_W_per_m_K2_s": {"300 K": 5.1, "600 K": 16, "900 K": 29}, "doping_at_that_power_factor_per_cm3": {"300 K": 3e+20, "600 K": 5e+20, "900 K": 8e+20}, "seebeck_coefficient_at_that_power_factor_microvolt_per_K": {"300 K": 79, "600 K": 117, "900 K": 135}, "with_a_coefficient_of_at_least_100_microvolt_per_K": {"highest_power_factor_over_relaxation_time_1e10_W_per_m_K2_s": {"300 K": 5.1}, "doping_at_that_power_factor_per_cm3": {"300 K": 1e+20}, "seebeck_coefficient_at_that_power_factor_microvolt_per_K": {"300 K": 118}}, "gap_of_these_bands_eV": 2.26}, "ground_state": {"method": "r²SCAN+rVV10", "program": "dft", "energy_above_hull_meV_per_atom": 20, "magnetic_order": "none"}, "notes_on_the_results": {"notes": ["The bands are r²SCAN's, corrected by a fit to HSE06's own levels at 34 k-points. Near the edges the fit misses a point that is left out of it by about 1 meV, on average.", "The bands have a gap of 2.26 eV, against a gap of 1.82 eV in r²SCAN with spin–orbit coupling.", "Within 0.3 eV of their top, the valence bands have maxima at Γ (one valley) and at Γ (one valley, 0.11 eV lower).", "The highest power factor is sought among the dopings of 10¹⁷ to 10²¹ per cm³ that give the coefficient the carriers' own sign, and leave the Fermi level within 0.5 eV of the gap. At 300 K its coefficient is under 100 μV/K in size, so the carriers' own conduction of heat would leave a poor thermoelectric."]}, "run_times": {"this_property": ["r²SCAN single point, 2 runs (11 atoms): 14 s (50 k-points) and 25 s (196 k-points) on 4 vCPUs (AMD EPYC).", "r²SCAN single point with band energies, 3 runs (11 atoms, 50 k-points): from 12 s (bands at 3 k-points) to 21 s (bands at 40 k-points) on 4 vCPUs (AMD EPYC), summing to 50 s.", "r²SCAN+SOC single point with band energies, 4 runs (11 atoms, 50 k-points): from 14 s (bands at 4 k-points) to 32 s (bands at 70 k-points) on 16 vCPUs (AMD EPYC), summing to 89 s.", "Gaussian-process model of a hybrid's correction to the bands, 3 runs: 1 to 2 s each on 4 vCPUs, summing to 4 s.", "HSE06+SOC single point with band energies, 2 runs (11 atoms, 16 k-points, light settings): 4.8 min (bands at 12 k-points) and 6.4 min (bands at 18 k-points) on 16 vCPUs (AMD EPYC).", "BoltzTraP2, band interpolation and Boltzmann transport (11 atoms, 14 bands, 104 irreducible k-points): 5 s on 4 vCPUs (Intel Xeon).", "BoltzTraP2, band interpolation and search for valleys (11 atoms, 14 bands, 104 irreducible k-points): 2 s on 4 vCPUs (Intel Xeon).", "Together these used 3.5 vCPU-hours."]}}